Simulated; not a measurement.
{"formula": "SrV(PO4)2", "space_group": "C2/m", "property": "lattice thermal conductivity", "of": {"temperature_K": 300}, "method": {"name": "harmonic phonons by finite displacements in r²SCAN+U", "program": "Our DFT code for the forces and phonopy 4.13 for the interpolation, with our own scripts for the force constants and sums", "known_error": "In our tests of r²SCAN, 11 of 136 crystals with a measured structure had an imaginary mode, and in 7 crystals whose lowest mode was at 20i to 73i cm⁻¹, VASP's lay within 9 cm⁻¹ of it."}, "notes": ["Its magnetic state has less symmetry than its space group, as has any distortion that comes with it, which can split modes, and where it makes two kinds of one named point, the softer is listed.", "Wavevectors q are in the reciprocal axes of the conventional cell.", "The remaining notes are on the crystal's structure and ground state.", "r²SCAN+U can choose the wrong magnetic order, or give one to a crystal that really has none.", "A U can give moments to a compound with one d electron that really has none, as it does the metal SrVO₃, and VO₂, whose ions really pair."], "caution": "Some of these results are doubtful; see the notes after them.", "structure": {"cell": {"a": 7.96, "b": 5.2, "c": 7.368, "beta": 94.61}, "sites": [["Sr", "2a", 0, 0, 0], ["V", "2c", 0, 0, 0.5], ["P", "4i", 0.3688, 0, 0.7158], ["O", "4i", 0.2277, 0, 0.5579], ["O", "4i", 0.3055, 0, 0.903], ["O", "8j", 0.0242, 0.2558, 0.3071]], "relaxed_in": "r²SCAN+U (U = 1 eV on V)", "starting_structure": "a calculated one from the Open Quantum Materials Database"}, "values": {"conductivity_W_per_m_K": null}, "ground_state": {"method": "r²SCAN+U", "program": "our DFT code", "energy_above_hull_meV_per_atom": 0, "magnetic_order": "antiferromagnetic"}, "notes_on_the_results": {"notes": ["No conductivity was calculated, since the Boltzmann equation needs every phonon to be real.", "There are imaginary modes at 2 of the 8 wavevectors that were calculated. The lowest calculated mode is 55i cm⁻¹ at q = (1, 0, 1/2). It has 64% of its kinetic energy on Sr and 35% on O, and moves the atoms mostly along b. Sr moves furthest. So the crystal would distort at 0 K, unless zero-point motion prevents it. Heat can make such a structure stable, which harmonic phonons can't show."]}, "run_times": {"this_property": ["Our DFT code, r²SCAN+U single point, 178 runs (spin-polarised): from 19 s (24 atoms, 96 k-points) to 69 s (48 atoms, 48 k-points) on 16 vCPUs (AMD EPYC), summing to 2.2 h.", "Our DFT code, PBEsol+U single point, 3 runs (24 atoms, spin-polarised): from 9 s (45 k-points) to 23 s (160 k-points) on 16 vCPUs (AMD EPYC), summing to 43 s.", "Our DFT code, PBEsol+U single point, 2 runs (24 atoms, 24 k-points, spin-polarised, light settings): 11 s each on 4 vCPUs (AMD EPYC).", "Our DFT code, PBEsol+U search for the lowest filling of the orbitals, 2 runs (24 atoms, 12 k-points, spin-polarised, light settings): 7 to 49 s each on 4 vCPUs (AMD EPYC).", "Our DFT code, PBEsol+U relaxation (24 atoms, 45 k-points, spin-polarised, 7 steps): 21 s on 16 vCPUs (AMD EPYC).", "Our DFT code, PBEsol+U single point with band energies, 3 runs (24 atoms, 160 k-points, spin-polarised): from 24 s (bands at 15 k-points) to 44 s (bands at 147 k-points) on 16 vCPUs (AMD EPYC), summing to 1.7 min.", "Our DFT code, PBEsol+U DFPT permittivity and Born charges with their ground state (24 atoms, 54 k-points, further k-points of its own for the field's response, spin-polarised): 79 s on 16 vCPUs (AMD EPYC).", "phonopy, phonon spectrum and thermal properties from given force constants (12 atoms): 5 s on 4 vCPUs (AMD EPYC).", "phonopy, phonon density of states from given force constants (12 atoms): 3 s on 4 vCPUs (AMD EPYC).", "Together these used 36 vCPU-hours."]}}